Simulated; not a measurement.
{"formula": "SrMgPdSn2", "space_group": "I-4m2", "property": "Bader charges", "method": {"name": "r²SCAN, with Bader's analysis of the density", "program": "our DFT code", "known_error": "In our tests on over 100 crystals, our DFT code's and VASP's mean charges of an element differed by 0.01 e in the median, and by about 0.3 e at most, in perchlorates, where our DFT code's match a calculation with all the electrons."}, "notes": ["A Bader charge is not an oxidation state: in a salt it's usually smaller, and in an alloy it also counts how the atoms share the space.", "Our own script averages the atoms' charges, and gives any maximum of the density on a bond between two like atoms of a non-metal or metalloid to those atoms.", "Electrons between the atoms, as in an electride, count as an atom's unless the density has a maximum there.", "The values leave out spin–orbit coupling."], "values": {"mean_charges_e": {"Sr": 1.39, "Mg": 1.52, "Pd": -0.91, "Sn": -1.0}, "mean_basin_volumes_Å3": {"Sr": 20.5, "Mg": 7.0, "Pd": 27.3, "Sn": 35.2}}, "structure": {"cell": {"a": 4.549, "c": 12.096}, "sites": [["Sr", "2a", 0, 0, 0], ["Mg", "2c", 0, 0.5, 0.25], ["Pd", "2d", 0, 0.5, 0.75], ["Sn", "4e", 0, 0, 0.382]], "relaxed_in": "r²SCAN", "starting_structure": "a calculated one from the Alexandria database"}, "ground_state": {"method": "r²SCAN", "program": "our DFT code", "energy_above_hull_meV_per_atom": 58, "magnetic_order": "none"}, "run_times": {"this_property": ["Our DFT code, r²SCAN single point with Bader charges (5 atoms, 800 k-points): 20 s on 4 vCPUs (Intel Xeon)."]}}